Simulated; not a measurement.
{"formula": "NiCr2GeO6", "space_group": "R3", "property": "refractive index and optical absorption", "method": {"name": "r²SCAN+U by independent particles, moved to HSE06's gap, without excitons, local fields, phonons or spin–orbit coupling", "program": "dft", "known_error": "We have no test on magnets, and in our tests on 54 other crystals with direct gaps over 1.2 eV, it missed the refractive index measured below the gap by 3% on average."}, "notes": ["In a magnet one shift for all transitions is crude, and those within an ion's own shell, which colour many such crystals, are missing.", "The onsets share the error of HSE06's gap. In our tests on 44 magnetic insulators of 3d metals, HSE06 missed the measured gap, mostly an edge of absorption, by 0.7 eV on average, and was usually too wide.", "Coordinates of k are in the reciprocal axes of the conventional cell.", "The remaining notes are on the crystal's structure and ground state.", "In our tests on oxides, the gap in r²SCAN with a U missed measured ones by 0.5 eV on average, and was about as often too wide as too narrow.", "r²SCAN+U can choose the wrong magnetic order, or give one to a crystal that really has none."], "structure": {"cell": {"a": 4.976, "c": 13.542}, "sites": [["Ni", "3a", 0, 0, 0], ["Cr", "3a", 0, 0, 0.2026], ["Cr", "3a", 0, 0, 0.704], ["Ge", "3a", 0, 0, 0.505], ["O", "9b", 0.0104, 0.357, 0.7755], ["O", "9b", 0.045, 0.6753, 0.2689]], "relaxed_in": "r²SCAN+U (U = 2.4 eV on Ni and 1 eV on Cr)", "starting_structure": "a calculated one from the Alexandria database"}, "values": {"refractive_index_at_long_wavelengths": 2.12, "electronic_permittivity": 4.47, "refractive_index_at_589_nm": 2.17, "refractive_index_at_589_nm_by_polarisation": {"across c": 2.16, "along c": 2.18}, "birefringence_at_long_wavelengths": 0.008, "birefringence_at_589_nm": 0.012, "abbe_number": 30, "onset_of_direct_absorption_at_1_per_μm_eV": 4.52, "onset_above_band_gap_eV": 0.1, "onset_of_direct_absorption_at_10_per_μm_eV": 4.76, "direct_absorption_at_589_nm_per_μm": 0, "efficiency_of_an_ideal_solar_cell_0.5_μm_thick_by_direct_absorption_percent": 0.0}, "ground_state": {"method": "r²SCAN+U", "program": "dft", "energy_above_hull_meV_per_atom": 25, "magnetic_order": "ferrimagnetic"}, "notes_on_the_results": {"notes": ["Every transition is moved up by 1.47 eV, which makes the least direct gap 4.42 eV, as in HSE06. That is also its band gap.", "The transition across r²SCAN+U's least direct gap, at the zone-boundary point k = (0, 0.5, 1), is weak: its Kane energy 2|p|²/m is 0.04 eV, as a mean over polarisations (0.06 across c and 0.01 along c). The first transition at that point whose mean Kane energy is 1 eV or more lies 2.67 eV higher.", "The polarisations' onsets lie close together: their spread, from where one reaches 1 per μm to where all do, is 0.01 eV.", "Up to 11 eV, the mean ε₂, smoothed, has peaks of 2.9 at 5.5 eV and 6.4 at 7.8 eV."]}, "run_times": {"this_property": ["HSE06 single point with band energies (10 atoms, 81 k-points, bands at 7 k-points, spin-polarised): 38 s on 16 vCPUs (AMD EPYC).", "r²SCAN+U single point with independent-particle optics, 2 runs (10 atoms, 432 k-points, spin-polarised): 95 s (1 k-point for the optics, 30 empty bands) and 13 min (40 empty bands) on 4 vCPUs (AMD EPYC).", "Together these used 69 vCPU-minutes."]}}